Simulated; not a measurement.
{"formula": "Ba2Ir4GaGe4", "space_group": "Cmcm", "property": "Mössbauer parameters", "of": {"nucleus": "193Ir"}, "method": {"name": "r²SCAN", "program": "dft", "known_error": "These runs use's own PAW data, which differ from the ground state's."}, "notes": ["Spin–orbit coupling is left out, which can move the gradients at and beside Ir. In our tests it moved some heavy elements' by next to nothing, and Bi's in Bi₂Se₃ by over half."], "structure": {"cell": {"a": 11.287, "b": 6.917, "c": 11.57}, "sites": [["Ba", "8e", 0.2005, 0, 0], ["Ir", "8f", 0, 0.3068, 0.1336], ["Ir", "8g", 0.1235, 0.6446, 0.25], ["Ga", "4c", 0, 0.9782, 0.25], ["Ge", "8f", 0, 0.3427, 0.5733], ["Ge", "8g", 0.1888, 0.2993, 0.25]], "relaxed_in": "r²SCAN", "starting_structure": "a guess, made by putting other elements into another crystal's structure, and relaxing or resizing it with learned potentials"}, "values": {"sites": {"Ir1": {"isomer_shift_mm_per_s": -0.32, "quadrupole_splitting_mm_per_s": -2.71, "Vzz_1e21_V_per_m2": -17.4, "asymmetry": 0.23, "Vzz_axis": "along its bonds to Ge and Ir"}, "Ir2": {"isomer_shift_mm_per_s": -0.26, "quadrupole_splitting_mm_per_s": -2.85, "Vzz_1e21_V_per_m2": -18.2, "asymmetry": 0.29, "Vzz_axis": "along a"}}, "mean_isomer_shift_mm_per_s": -0.29}, "ground_state": {"method": "r²SCAN", "program": "dft", "energy_above_hull_meV_per_atom": 5, "magnetic_order": "none"}, "notes_on_the_results": {"notes": ["The parameters are for atoms at rest. Velocities are for the γ ray of 73 keV. The splitting has the sign of eQVzz, for the ground level's tabulated quadrupole moment Q of +751 mb (Stone, IAEA, INDC(NDS)-0833, 2021). A site's number counts its element's sites in the structure's order.", "By Löwdin's projections in the DFT code, Ir1's d orbitals hold 8.08 electrons, and dxy + dx²−y² − (dxz + dyz)/2 − dz² is +0.06, with z along the axis of Vzz; Ir2's d orbitals hold 8.08 electrons, and dxy + dx²−y² − (dxz + dyz)/2 − dz² is −0.01, with z along the axis of Vzz. These counts move charge from anions to cations, so they compare only between sites with like neighbours, and to about 0.03 electron. A positive imbalance makes Vzz more positive, but uneven p orbitals, which aren't counted, often outweigh it.", "The isomer shift is against Ir metal, from the density at the nucleus by a straight line that is fitted to the measured shifts of 7 sites. So few sites make the known error itself unsure, and five of them are complex ions, which we calculated in salts of our own choice."]}, "run_times": {"this_property": ["r²SCAN single point with electric field gradients (22 atoms, 500 k-points): 68 s on 16 vCPUs (Intel Xeon).", "r²SCAN single point with electric field gradients on a coarser k-mesh as a check (22 atoms, 180 k-points): 58 s on 4 vCPUs (Intel Xeon).", "r²SCAN single point (22 atoms, 180 k-points): 48 s on 16 vCPUs (Intel Xeon).", "Together these used 35 vCPU-minutes."]}}